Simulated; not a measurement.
{"formula": "LaBi2", "space_group": "Cmmm", "property": "electric field gradients and quadrupole couplings", "method": {"name": "r²SCAN+rVV10", "program": "dft", "known_error": "In our tests on 74 crystals, 83 quadrupole couplings of various elements lay typically 10% from the measured ones, and within 25% four times in five, though small ones can be far off."}, "notes": ["The gradients are for atoms at rest. Vzz is the tensor's principal value of largest size. A coupling is the size of eQVzz/h, for the isotope's tabulated quadrupole moment Q (Stone, IAEA, INDC(NDS)-0833, 2021, and for Bi arXiv:2503.19488). A site's number counts its element's sites in the structure's order. The gradients are calculated with harder PAW data than usual, which can change the gradients at elements other than Bi by about a tenth.", "Spin–orbit coupling is left out, which can move the gradients at and beside Bi. In our tests it moved some heavy elements' by next to nothing, and Bi's in Bi₂Se₃ by over half."], "caution": "Some of these results are doubtful; see the notes after them.", "values": {"sites": {"La": {"Vzz_1e21_V_per_m2": 2.67, "asymmetry": 0.22, "isotope": "139La", "quadrupole_coupling_size_MHz": 13.3, "highest_NQR_line_MHz": 2.84}, "Bi1": {"Vzz_1e21_V_per_m2": -72.5, "asymmetry": 0.78, "Vzz_axis": "along b", "isotope": "209Bi", "quadrupole_coupling_size_MHz": 740, "highest_NQR_line_MHz": 117}, "Bi2": {"Vzz_1e21_V_per_m2": 58.0, "asymmetry": 0.96, "Vzz_axis": "along a", "isotope": "209Bi", "quadrupole_coupling_size_MHz": 592, "highest_NQR_line_MHz": 90.8}, "Bi3": {"Vzz_1e21_V_per_m2": 75.0, "asymmetry": 0.79, "Vzz_axis": "along b", "isotope": "209Bi", "quadrupole_coupling_size_MHz": 765, "highest_NQR_line_MHz": 121}}}, "structure": {"cell": {"a": 4.702, "b": 17.206, "c": 4.726}, "sites": [["La", "4i", 0, 0.3576, 0], ["Bi", "2a", 0, 0, 0], ["Bi", "2c", 0.5, 0, 0.5], ["Bi", "4j", 0, 0.183, 0.5]], "relaxed_in": "r²SCAN+rVV10", "starting_structure": "a calculated one from the Alexandria database"}, "ground_state": {"method": "r²SCAN+rVV10", "program": "dft", "energy_above_hull_meV_per_atom": 23, "magnetic_order": "none"}, "notes_on_the_results": {"notes": ["By Löwdin's projections, Bi1's p orbital along the axis of Vzz holds 1.29 electrons, and the two across it 1.02 each on average; Bi2's p orbital along the axis of Vzz holds 0.98 electrons, and the two across it 1.17 each on average; Bi3's p orbital along the axis of Vzz holds 0.94 electrons, and the two across it 1.23 each on average. These counts move charge from anions to cations, so they compare only between sites with like neighbours, and to about 0.03 electron. In our tests such counts followed large changes of a gradient, but not always those of about 10%.", "At La, a coarser mesh of k-points may change the gradient by up to a quarter, or by 0.04 × 10²¹ V/m² where it is small.", "Where the asymmetry is near 1, Vzz's sign and axis say little.", "The remaining notes are on the crystal's structure and ground state.", "The crystal lies 23 meV per atom above another structure of this formula, one from our own calculations in space group C2/m."]}, "run_times": {"this_property": ["r²SCAN+rVV10 single point with electric field gradients, 2 runs (6 atoms, 800 eV cutoff): 39 s (1,080 k-points) and 57 s (2,240 k-points) on 16 vCPUs (AMD EPYC).", "r²SCAN+rVV10 single point (6 atoms, 448 k-points): 27 s on 16 vCPUs (AMD EPYC).", "Together these used 33 vCPU-minutes."]}}